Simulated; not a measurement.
{"material": "amorphous Al₈₆Zr₁₄ oxide", "family": "amorphous high-κ oxides", "design": {"base": "Al", "second": "Zr", "second_percent": 14, "third": null, "third_percent": 0, "fourth": null, "fourth_percent": 0, "nitrogen": 0}, "nominal_atomic_percent": {"Al": 33.46, "O": 61.09, "Zr": 5.45}, "method": "One cell of this glass, which learned potentials quenched from the melt and DFT then relaxed. One cell's values scatter about the glass's. Springs kept the hot anions from pairing. So fast a quench leaves more disorder than a real glass has, and the composition may really crystallise or unmix. VASP then calculated the cells in r²SCAN+rVV10 at one k-point, without spin. A cell counts as relaxed if no force is over 0.15 eV/Å. A learned potential proposes how the ions follow a strain or a field, and directions in which it slides are pinned. That can leave one cell's modulus a fifth too high. The moduli are Voigt's averages, an upper bound. Neighbours are counted within 1.32 times the cation's usual distance to its three nearest anions, and their means are over the cations. The mean bond length averages each kind of bond's median. The formation energy is from the elements' crystals and molecules, whose runs had their own cutoff and k-meshes, with no correction. The electrons' responses are plain r²SCAN's. The spectrum is of independent electrons on a finer mesh, with the empty bands raised by HSE06's shift. Tauc's line is fitted where α is 30,000 to 200,000 per cm, and no gap is given where it ends well below the cells' lowest transitions. The index is at 633 nm, from ε∞ in a finite field, with that spectrum's dispersion.", "check_against_measurements": {"summary": "Against measurements on dense films and bulk glasses of oxides and oxynitrides, this method's mean error, and its root-mean-square error in a change, were: density 1% low and 5% (45 cases); Young's modulus 18% low and 21% (29 cases); index 1% high and 3% (34 cases); dielectric constant κ 3% low and 37% (76 cases); Tauc gap 13% low and 23% (31 cases, and 1 with no value). Over amorphous materials of all sorts, they were 1% high and 2% for 50 bond lengths, and 1% high and 13% for 53 coordination numbers. No formation energy or thermal conductivity was compared.", "properties": {"density": {"bar": "met", "least_change_taken_as_resolved": "12%"}, "Young's modulus": {"bar": "missed, with an error in a change of 21% (23% among films), against a bar of 11% and 64% for predicting no change", "least_change_taken_as_resolved": "26%"}, "refractive index": {"bar": "missed, with an error in a change of 4.1% among films, against a bar of 3.5% and 19% for predicting no change", "least_change_taken_as_resolved": "7%"}, "dielectric constant κ": {"bar": "missed, with an error in a change of 37% (45% among films), against a bar of 15% and 90% for predicting no change", "least_change_taken_as_resolved": "57%"}, "Tauc gap": {"bar": "missed, with an error in a change of 23%, against a bar of 9% and 39% for predicting no change", "least_change_taken_as_resolved": "26%"}, "mean bond length": {"bar": "missed, with an error in a change of 2.7% among films, against a bar of 2% and 22% for predicting no change", "least_change_taken_as_resolved": "4%"}, "mean coordination number": {"bar": "missed, with an error in a change of 13% (15% among films), against a bar of 10% and 69% for predicting no change", "least_change_taken_as_resolved": "17%"}}}, "atoms_in_the_cell": {"Al": 34, "O": 61, "Zr": 5}, "density_g_per_cm3": 3.591, "youngs_modulus_gpa": 155.807, "mean_coordination": 4.974, "mean_bond_length_angstrom": 1.871, "formation_energy_ev_per_atom": -3.292, "static_dielectric_constant": 10.472, "refractive_index": 1.763, "tauc_gap_ev": 5.477, "bulk_modulus_gpa": 134.493, "shear_modulus_gpa": 59.609, "electronic_dielectric_constant": 3.05, "hse06_gap_between_levels_at_gamma_ev": 5.435, "failures": [], "structure_from_the_learned_potential": {"cubic_cell_side_angstrom": 10.286, "positions_angstrom": {"Al": [[3.35, 9.767, 0.041], [2.211, 7.372, 0.258], [5.746, 2.996, 7.423], [7.631, 8.221, 7.032], [8.413, 4.354, 9.212], [5.286, 7.362, 1.52], [1.108, 4.762, 5.154], [1.125, 2.29, 4.236], [0.751, 6.87, 2.694], [5.818, 6.655, 4.736], [0.912, 8.581, 8.059], [8.569, 6.096, 1.641], [8.572, 0.984, 3.401], [1.925, 4.697, 1.183], [7.162, 3.943, 3.792], [8.509, 6.541, 4.673], [9.241, 0.523, 8.906], [7.076, 6.957, 9.759], [3.363, 5.814, 3.71], [5.015, 7.605, 7.687], [7.291, 8.856, 2.853], [4.577, 1.855, 9.569], [4.093, 2.709, 4.517], [6.094, 10.097, 8.674], [3.777, 5.037, 6.583], [4.279, 5.084, 9.689], [9.45, 6.348, 7.229], [6.564, 0.615, 5.693], [1.428, 2.046, 10.118], [1.742, 8.175, 4.887], [1.227, 5.08, 8.383], [4.818, 3.154, 1.879], [7.426, 1.912, 0.438], [0.935, 2.258, 7.418]], "O": [[4.569, 3.497, 6.166], [1.371, 3.262, 8.809], [6.945, 2.267, 6.176], [7.165, 7.589, 4.033], [7.98, 1.902, 2.062], [2.935, 4.141, 4.247], [5.551, 9.127, 2.433], [2.579, 1.498, 4.754], [0.664, 6.813, 8.047], [5.538, 6.13, 0.108], [2.005, 0.955, 7.513], [2.532, 10.021, 1.734], [3.728, 4.231, 1.016], [2.263, 5.645, 9.844], [1.62, 6.431, 4.481], [7.138, 5.276, 4.957], [4.578, 3.567, 8.813], [8.764, 9.705, 2.302], [5.522, 3.532, 3.475], [8.014, 6.858, 8.151], [8.205, 5.696, 10.26], [7.406, 0.039, 4.272], [9.348, 6.711, 3.138], [0.068, 5.257, 1.389], [2.095, 8.781, 9.383], [7.054, 9.9, 7.063], [1.255, 3.047, 1.228], [4.173, 6.178, 5.316], [3.803, 8.011, 0.697], [5.775, 2.489, 0.555], [9.639, 5.279, 5.652], [9.707, 4.672, 8.043], [7.261, 3.889, 7.956], [4.261, 9.162, 7.546], [3.289, 8.987, 4.578], [0.167, 0.77, 0.001], [2.963, 1.299, 10.001], [2.024, 4.897, 6.775], [2.349, 6.152, 2.166], [4.997, 0.067, 10.076], [9.614, 9.264, 8.261], [5.31, 1.355, 7.994], [1.605, 8.869, 6.454], [6.201, 8.271, 8.909], [8.727, 3.051, 0.016], [3.992, 1.876, 2.729], [4.894, 0.828, 5.088], [7.585, 0.604, 9.554], [0.088, 1.259, 3.212], [0.558, 2.942, 5.844], [4.923, 6.472, 3.038], [7.952, 4.606, 2.383], [4.269, 6.03, 8.029], [0.84, 8.609, 3.472], [0.678, 7.824, 1.086], [9.494, 1.829, 7.671], [0.58, 3.889, 3.614], [8.979, 7.634, 6.006], [6.121, 7.475, 6.337], [8.474, 2.785, 4.298], [7.253, 7.53, 1.344]], "Zr": [[4.018, 10.214, 3.14], [0.446, 9.736, 1.803], [9.612, 3.363, 2.074], [3.241, 0.027, 6.331], [8.667, 3.324, 6.385]]}}, "structure_relaxed_by_dft": {"cubic_cell_side_angstrom": 10.28, "positions_angstrom": {"Al": [[3.354, 9.757, 0.046], [2.206, 7.363, 0.284], [5.739, 2.995, 7.414], [7.614, 8.211, 7.032], [8.403, 4.343, 9.199], [5.286, 7.361, 1.522], [1.093, 4.77, 5.149], [1.148, 2.325, 4.207], [0.771, 6.931, 2.739], [5.812, 6.641, 4.734], [0.917, 8.575, 8.069], [8.594, 6.075, 1.623], [8.579, 0.977, 3.402], [1.9, 4.689, 1.187], [7.159, 3.932, 3.788], [8.508, 6.537, 4.663], [9.232, 0.531, 8.888], [7.072, 6.95, 9.756], [3.358, 5.797, 3.705], [5.005, 7.599, 7.689], [7.296, 8.845, 2.844], [4.575, 1.854, 9.565], [4.091, 2.702, 4.516], [6.081, 10.086, 8.66], [3.764, 5.029, 6.59], [4.27, 5.083, 9.69], [9.441, 6.347, 7.223], [6.566, 0.618, 5.68], [1.434, 2.045, 10.109], [1.759, 8.188, 4.904], [1.224, 5.083, 8.386], [4.804, 3.156, 1.881], [7.414, 1.897, 0.435], [0.939, 2.274, 7.398]], "O": [[4.555, 3.492, 6.162], [1.36, 3.266, 8.809], [6.931, 2.273, 6.16], [7.164, 7.572, 4.021], [7.978, 1.881, 2.054], [2.914, 4.123, 4.232], [5.558, 9.117, 2.429], [2.579, 1.499, 4.759], [0.664, 6.809, 8.044], [5.524, 6.136, 0.111], [2.001, 0.966, 7.513], [2.531, 10.021, 1.736], [3.716, 4.236, 1.02], [2.261, 5.647, 9.843], [1.624, 6.444, 4.489], [7.136, 5.266, 4.951], [4.574, 3.567, 8.81], [8.773, 9.689, 2.298], [5.516, 3.526, 3.475], [8.011, 6.848, 8.149], [8.173, 5.67, 10.252], [7.415, 0.028, 4.269], [9.367, 6.68, 3.132], [0.046, 5.204, 1.316], [2.082, 8.776, 9.405], [7.044, 9.892, 7.048], [1.273, 3.02, 1.244], [4.166, 6.153, 5.311], [3.794, 8.007, 0.717], [5.765, 2.485, 0.563], [9.629, 5.285, 5.645], [9.699, 4.668, 8.033], [7.252, 3.888, 7.938], [4.265, 9.164, 7.565], [3.309, 8.99, 4.594], [0.166, 0.777, 10.272], [2.966, 1.295, 9.997], [2.013, 4.887, 6.77], [2.321, 6.146, 2.175], [5.0, 0.064, 10.073], [9.617, 9.264, 8.259], [5.304, 1.356, 7.988], [1.632, 8.862, 6.478], [6.209, 8.265, 8.894], [8.715, 3.028, 10.276], [3.986, 1.873, 2.728], [4.898, 0.836, 5.076], [7.578, 0.602, 9.534], [0.098, 1.274, 3.2], [0.559, 2.95, 5.823], [4.91, 6.468, 3.039], [7.954, 4.599, 2.384], [4.256, 6.026, 8.028], [0.86, 8.637, 3.49], [0.668, 7.82, 1.109], [9.49, 1.832, 7.651], [0.558, 3.918, 3.6], [8.963, 7.631, 6.002], [6.108, 7.462, 6.334], [8.469, 2.775, 4.29], [7.263, 7.523, 1.34]], "Zr": [[4.023, 10.206, 3.139], [0.449, 9.757, 1.78], [9.604, 3.344, 2.056], [3.253, 0.044, 6.345], [8.662, 3.324, 6.372]]}}, "run_times": ["melt and quench on the learned potential PET-MAD-S 1.6 (with VASP's single points, to correct its pressure), 6 runs (100 to 103 atoms): 6,042 to 8,770 s each on 4 vCPUs (AMD EPYC).", "r²SCAN+rVV10 relaxation in VASP, 6 runs (100 to 103 atoms): 243 to 578 s each on 16 vCPUs (AMD EPYC).", "r²SCAN response to a field in VASP, 4 runs (100 to 103 atoms): 637 to 1,325 s each on 16 vCPUs (AMD EPYC, Intel Xeon).", "r²SCAN+rVV10 force constants in VASP, 4 runs (100 to 103 atoms): 499 to 830 s each on 16 vCPUs (AMD EPYC).", "r²SCAN+rVV10 elastic constants in VASP, 6 runs (100 to 103 atoms): 565 to 1,169 s each on 16 vCPUs (AMD EPYC).", "HSE06 levels in VASP, 4 runs (100 to 103 atoms): 94 to 162 s each on 16 vCPUs (AMD EPYC, Intel Xeon).", "r²SCAN optical spectrum in VASP, 4 runs (100 to 103 atoms): 427 to 541 s each on 16 vCPUs (AMD EPYC)."]}